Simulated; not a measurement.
{"series": "Core levels after adsorption of BuSH on monoclinic HfO₂(-111)", "what_changes": "how the surface is ended", "about": "These values are gathered from the members' own records, and the series may have further members that aren't given here. A pair of members is compared in the methods that have both. The methods disagree on it if two put it in opposite orders, each by more than any stated margin, and it's otherwise too close to tell if one is within that margin. Signs are counted likewise. A percentage is null where the mean size is within the margin. Agreement between methods doesn't show that they're right.", "quantities": [{"quantity": "S 2p3/2 binding energy from the clean face's vacuum level, in eV", "methods_and_checks": ["Plane-wave PAW DFT in VASP 6.6.1, as the difference of total energies with and without a core hole, corrected on a surface for the hole's periodic images. Each functional takes the same structure, which r²SCAN+rVV10 in our DFT code relaxed, mostly from a learned potential's proposal. Each element's binding energies are tied to one measured line, so the functionals' agreement on their size shows little, and it's their changes between members that test them. The runs have a frozen core, and on our test molecules r²SCAN's 2p shifts of Al, Si, P and S were on average 6 to 7% larger than all-electron PySCF's, by up to 0.6 eV, and some metals' were off by as large a share or more. A small shift whose initial- and final-state parts nearly cancel can be off by a larger one. A member with unlike atoms of an element gives the sort that its note names. Unless the quantity names an element, that atom can be of another element from one member to the next, as the one that binds comes first. Outside metals each face has its own zero, its vacuum level, so a change of binding energy between faces includes that of their potentials, and spectra wouldn't show it as it stands. Members can differ in their site and coverage, and their own records have the known errors."], "members": [{"member": "bare monoclinic HfO₂(-111)", "note": "2p3/2 of S in BuSH, bonded to H and C, and to Hf of the surface; its sort is unchecked against measurements", "r²SCAN": 168.41, "HSE06": 168.47, "PBEsol": 168.41}, {"member": "fluorinated monoclinic HfO₂(-111), with 18.3 F per nm²", "note": "2p3/2 of S in BuSH, bonded to H and C, and to Hf of the surface; its sort is unchecked against measurements", "r²SCAN": 169.72, "HSE06": 169.8, "PBEsol": 169.69}, {"member": "hydroxylated monoclinic HfO₂(-111), with 2.3 terminal OH and 2.3 bridging OH per nm²", "note": "2p3/2 of S in BuSH, bonded to H and C, and to Hf of the surface; its sort is unchecked against measurements", "r²SCAN": 168.23, "HSE06": 168.3, "PBEsol": 168.22}], "agreement": {"margin": 0.1, "all methods": {"on_each_member's_sign": {"agree": 3, "disagree": 0}, "on_each_pair's_order": {"agree": 3, "disagree": 0}}, "HSE06 against r²SCAN": {"on_each_member's_sign": {"agree": 3, "disagree": 0}, "on_each_pair's_order": {"agree": 3, "disagree": 0}, "mean_difference": 0.07, "mean_absolute_difference_as_percent_of_the_mean_size": 0.0, "mean_absolute_difference_in_changes_between_members_as_percent_of_their_mean_size": 1.3}, "PBEsol against r²SCAN": {"on_each_member's_sign": {"agree": 3, "disagree": 0}, "on_each_pair's_order": {"agree": 3, "disagree": 0}, "mean_difference": -0.0133, "mean_absolute_difference_as_percent_of_the_mean_size": 0.0, "mean_absolute_difference_in_changes_between_members_as_percent_of_their_mean_size": 2.0}}}, {"quantity": "shift from free BuSH's S bonded to H and C, in eV", "methods_and_checks": ["Plane-wave PAW DFT in VASP 6.6.1, as the difference of total energies with and without a core hole, corrected on a surface for the hole's periodic images. Each functional takes the same structure, which r²SCAN+rVV10 in our DFT code relaxed, mostly from a learned potential's proposal. Each element's binding energies are tied to one measured line, so the functionals' agreement on their size shows little, and it's their changes between members that test them. The runs have a frozen core, and on our test molecules r²SCAN's 2p shifts of Al, Si, P and S were on average 6 to 7% larger than all-electron PySCF's, by up to 0.6 eV, and some metals' were off by as large a share or more. A small shift whose initial- and final-state parts nearly cancel can be off by a larger one. A member with unlike atoms of an element gives the sort that its note names. Unless the quantity names an element, that atom can be of another element from one member to the next, as the one that binds comes first. Outside metals each face has its own zero, its vacuum level, so a change of binding energy between faces includes that of their potentials, and spectra wouldn't show it as it stands. Members can differ in their site and coverage, and their own records have the known errors."], "members": [{"member": "bare monoclinic HfO₂(-111)", "note": "2p3/2 of S in BuSH, bonded to H and C, and to Hf of the surface; counted from free BuSH's S bonded to H and C; its sort is unchecked against measurements", "r²SCAN": -0.63, "HSE06": -0.59, "PBEsol": -0.67}, {"member": "fluorinated monoclinic HfO₂(-111), with 18.3 F per nm²", "note": "2p3/2 of S in BuSH, bonded to H and C, and to Hf of the surface; counted from free BuSH's S bonded to H and C; its sort is unchecked against measurements", "r²SCAN": 0.68, "HSE06": 0.73, "PBEsol": 0.61}, {"member": "hydroxylated monoclinic HfO₂(-111), with 2.3 terminal OH and 2.3 bridging OH per nm²", "note": "2p3/2 of S in BuSH, bonded to H and C, and to Hf of the surface; counted from free BuSH's S bonded to H and C; its sort is unchecked against measurements", "r²SCAN": -0.81, "HSE06": -0.77, "PBEsol": -0.87}], "agreement": {"margin": 0.1, "all methods": {"on_each_member's_sign": {"agree": 3, "disagree": 0}, "on_each_pair's_order": {"agree": 3, "disagree": 0}}, "HSE06 against r²SCAN": {"on_each_member's_sign": {"agree": 3, "disagree": 0}, "on_each_pair's_order": {"agree": 3, "disagree": 0}, "mean_difference": 0.0433, "mean_absolute_difference_as_percent_of_the_mean_size": 6.1, "mean_absolute_difference_in_changes_between_members_as_percent_of_their_mean_size": 0.7}, "PBEsol against r²SCAN": {"on_each_member's_sign": {"agree": 3, "disagree": 0}, "on_each_pair's_order": {"agree": 3, "disagree": 0}, "mean_difference": -0.0567, "mean_absolute_difference_as_percent_of_the_mean_size": 8.0, "mean_absolute_difference_in_changes_between_members_as_percent_of_their_mean_size": 2.0}}}, {"quantity": "C 1s binding energy from the clean face's vacuum level, in eV", "methods_and_checks": ["Plane-wave PAW DFT in VASP 6.6.1, as the difference of total energies with and without a core hole, corrected on a surface for the hole's periodic images. Each functional takes the same structure, which r²SCAN+rVV10 in our DFT code relaxed, mostly from a learned potential's proposal. Each element's binding energies are tied to one measured line, so the functionals' agreement on their size shows little, and it's their changes between members that test them. The runs have a frozen core, and on our test molecules r²SCAN's 2p shifts of Al, Si, P and S were on average 6 to 7% larger than all-electron PySCF's, by up to 0.6 eV, and some metals' were off by as large a share or more. A small shift whose initial- and final-state parts nearly cancel can be off by a larger one. A member with unlike atoms of an element gives the sort that its note names. Unless the quantity names an element, that atom can be of another element from one member to the next, as the one that binds comes first. Outside metals each face has its own zero, its vacuum level, so a change of binding energy between faces includes that of their potentials, and spectra wouldn't show it as it stands. Members can differ in their site and coverage, and their own records have the known errors."], "members": [{"member": "bare monoclinic HfO₂(-111)", "note": "1s of C in BuSH, bonded to 2 H, C and S; its sort is unchecked against measurements", "r²SCAN": 290.78, "HSE06": 290.84, "PBEsol": 290.74}, {"member": "fluorinated monoclinic HfO₂(-111), with 18.3 F per nm²", "note": "1s of C in BuSH, bonded to 2 H, C and S; its sort is unchecked against measurements", "r²SCAN": 291.26, "HSE06": 291.32, "PBEsol": 291.23}, {"member": "hydroxylated monoclinic HfO₂(-111), with 2.3 terminal OH and 2.3 bridging OH per nm²", "note": "1s of C in BuSH, bonded to 2 H, C and S; its sort is unchecked against measurements", "r²SCAN": 290.51, "HSE06": 290.57, "PBEsol": 290.48}], "agreement": {"margin": 0.1, "all methods": {"on_each_member's_sign": {"agree": 3, "disagree": 0}, "on_each_pair's_order": {"agree": 3, "disagree": 0}}, "HSE06 against r²SCAN": {"on_each_member's_sign": {"agree": 3, "disagree": 0}, "on_each_pair's_order": {"agree": 3, "disagree": 0}, "mean_difference": 0.06, "mean_absolute_difference_as_percent_of_the_mean_size": 0.0, "mean_absolute_difference_in_changes_between_members_as_percent_of_their_mean_size": 0.0}, "PBEsol against r²SCAN": {"on_each_member's_sign": {"agree": 3, "disagree": 0}, "on_each_pair's_order": {"agree": 3, "disagree": 0}, "mean_difference": -0.0333, "mean_absolute_difference_as_percent_of_the_mean_size": 0.0, "mean_absolute_difference_in_changes_between_members_as_percent_of_their_mean_size": 1.3}}}, {"quantity": "shift from free BuSH's C bonded to 2 H, C and S, in eV", "methods_and_checks": ["Plane-wave PAW DFT in VASP 6.6.1, as the difference of total energies with and without a core hole, corrected on a surface for the hole's periodic images. Each functional takes the same structure, which r²SCAN+rVV10 in our DFT code relaxed, mostly from a learned potential's proposal. Each element's binding energies are tied to one measured line, so the functionals' agreement on their size shows little, and it's their changes between members that test them. The runs have a frozen core, and on our test molecules r²SCAN's 2p shifts of Al, Si, P and S were on average 6 to 7% larger than all-electron PySCF's, by up to 0.6 eV, and some metals' were off by as large a share or more. A small shift whose initial- and final-state parts nearly cancel can be off by a larger one. A member with unlike atoms of an element gives the sort that its note names. Unless the quantity names an element, that atom can be of another element from one member to the next, as the one that binds comes first. Outside metals each face has its own zero, its vacuum level, so a change of binding energy between faces includes that of their potentials, and spectra wouldn't show it as it stands. Members can differ in their site and coverage, and their own records have the known errors."], "members": [{"member": "bare monoclinic HfO₂(-111)", "note": "1s of C in BuSH, bonded to 2 H, C and S; counted from free BuSH's C bonded to 2 H, C and S; its sort is unchecked against measurements", "r²SCAN": -0.5, "HSE06": -0.47, "PBEsol": -0.59}, {"member": "fluorinated monoclinic HfO₂(-111), with 18.3 F per nm²", "note": "1s of C in BuSH, bonded to 2 H, C and S; counted from free BuSH's C bonded to 2 H, C and S; its sort is unchecked against measurements", "r²SCAN": -0.02, "HSE06": 0.01, "PBEsol": -0.1}, {"member": "hydroxylated monoclinic HfO₂(-111), with 2.3 terminal OH and 2.3 bridging OH per nm²", "note": "1s of C in BuSH, bonded to 2 H, C and S; counted from free BuSH's C bonded to 2 H, C and S; its sort is unchecked against measurements", "r²SCAN": -0.77, "HSE06": -0.74, "PBEsol": -0.85}], "agreement": {"margin": 0.1, "all methods": {"on_each_member's_sign": {"agree": 2, "disagree": 0, "too_close_to_tell": 1}, "on_each_pair's_order": {"agree": 3, "disagree": 0}}, "HSE06 against r²SCAN": {"on_each_member's_sign": {"agree": 2, "disagree": 0, "too_close_to_tell": 1}, "on_each_pair's_order": {"agree": 3, "disagree": 0}, "mean_difference": 0.03, "mean_absolute_difference_as_percent_of_the_mean_size": 7.0, "mean_absolute_difference_in_changes_between_members_as_percent_of_their_mean_size": 0.0}, "PBEsol against r²SCAN": {"on_each_member's_sign": {"agree": 2, "disagree": 0, "too_close_to_tell": 1}, "on_each_pair's_order": {"agree": 3, "disagree": 0}, "mean_difference": -0.0833, "mean_absolute_difference_as_percent_of_the_mean_size": 19.4, "mean_absolute_difference_in_changes_between_members_as_percent_of_their_mean_size": 1.3}}}, {"quantity": "shift from free BuSH's C bonded to 2 H and 2 C, in eV", "methods_and_checks": ["Plane-wave PAW DFT in VASP 6.6.1, as the difference of total energies with and without a core hole, corrected on a surface for the hole's periodic images. Each functional takes the same structure, which r²SCAN+rVV10 in our DFT code relaxed, mostly from a learned potential's proposal. Each element's binding energies are tied to one measured line, so the functionals' agreement on their size shows little, and it's their changes between members that test them. The runs have a frozen core, and on our test molecules r²SCAN's 2p shifts of Al, Si, P and S were on average 6 to 7% larger than all-electron PySCF's, by up to 0.6 eV, and some metals' were off by as large a share or more. A small shift whose initial- and final-state parts nearly cancel can be off by a larger one. A member with unlike atoms of an element gives the sort that its note names. Unless the quantity names an element, that atom can be of another element from one member to the next, as the one that binds comes first. Outside metals each face has its own zero, its vacuum level, so a change of binding energy between faces includes that of their potentials, and spectra wouldn't show it as it stands. Members can differ in their site and coverage, and their own records have the known errors."], "members": [{"member": "bare monoclinic HfO₂(-111)", "note": "1s of C in BuSH, bonded to 2 H and 2 C; counted from free BuSH's C bonded to 2 H and 2 C (the mean of 2 such atoms, at 290.67 eV in r²SCAN); its sort is unchecked against measurements", "r²SCAN": -0.73, "HSE06": -0.73, "PBEsol": -0.78}, {"member": "fluorinated monoclinic HfO₂(-111), with 18.3 F per nm²", "note": "1s of C in BuSH, bonded to 2 H and 2 C; counted from free BuSH's C bonded to 2 H and 2 C (the mean of 2 such atoms, at 290.67 eV in r²SCAN); its sort is unchecked against measurements", "r²SCAN": -0.02, "HSE06": -0.01, "PBEsol": -0.06}, {"member": "hydroxylated monoclinic HfO₂(-111), with 2.3 terminal OH and 2.3 bridging OH per nm²", "note": "1s of C in BuSH, bonded to 2 H and 2 C; counted from free BuSH's C bonded to 2 H and 2 C (the mean of 2 such atoms, at 290.67 eV in r²SCAN); its sort is unchecked against measurements", "r²SCAN": -0.78, "HSE06": -0.77, "PBEsol": -0.85}], "agreement": {"margin": 0.1, "all methods": {"on_each_member's_sign": {"agree": 2, "disagree": 0, "too_close_to_tell": 1}, "on_each_pair's_order": {"agree": 2, "disagree": 0, "too_close_to_tell": 1}}, "HSE06 against r²SCAN": {"on_each_member's_sign": {"agree": 2, "disagree": 0, "too_close_to_tell": 1}, "on_each_pair's_order": {"agree": 2, "disagree": 0, "too_close_to_tell": 1}, "mean_difference": 0.00667, "mean_absolute_difference_as_percent_of_the_mean_size": 1.3, "mean_absolute_difference_in_changes_between_members_as_percent_of_their_mean_size": 1.3}, "PBEsol against r²SCAN": {"on_each_member's_sign": {"agree": 2, "disagree": 0, "too_close_to_tell": 1}, "on_each_pair's_order": {"agree": 2, "disagree": 0, "too_close_to_tell": 1}, "mean_difference": -0.0533, "mean_absolute_difference_as_percent_of_the_mean_size": 10.5, "mean_absolute_difference_in_changes_between_members_as_percent_of_their_mean_size": 3.9}}}, {"quantity": "shift from free BuSH's C bonded to 3 H and C, in eV", "methods_and_checks": ["Plane-wave PAW DFT in VASP 6.6.1, as the difference of total energies with and without a core hole, corrected on a surface for the hole's periodic images. Each functional takes the same structure, which r²SCAN+rVV10 in our DFT code relaxed, mostly from a learned potential's proposal. Each element's binding energies are tied to one measured line, so the functionals' agreement on their size shows little, and it's their changes between members that test them. The runs have a frozen core, and on our test molecules r²SCAN's 2p shifts of Al, Si, P and S were on average 6 to 7% larger than all-electron PySCF's, by up to 0.6 eV, and some metals' were off by as large a share or more. A small shift whose initial- and final-state parts nearly cancel can be off by a larger one. A member with unlike atoms of an element gives the sort that its note names. Unless the quantity names an element, that atom can be of another element from one member to the next, as the one that binds comes first. Outside metals each face has its own zero, its vacuum level, so a change of binding energy between faces includes that of their potentials, and spectra wouldn't show it as it stands. Members can differ in their site and coverage, and their own records have the known errors."], "members": [{"member": "bare monoclinic HfO₂(-111)", "note": "1s of C in BuSH, bonded to 3 H and C; counted from free BuSH's C bonded to 3 H and C; its sort is unchecked against measurements", "r²SCAN": -0.88, "HSE06": -0.87, "PBEsol": -0.92}, {"member": "fluorinated monoclinic HfO₂(-111), with 18.3 F per nm²", "note": "1s of C in BuSH, bonded to 3 H and C; counted from free BuSH's C bonded to 3 H and C; its sort is unchecked against measurements", "r²SCAN": -0.31, "HSE06": -0.3, "PBEsol": -0.36}, {"member": "hydroxylated monoclinic HfO₂(-111), with 2.3 terminal OH and 2.3 bridging OH per nm²", "note": "1s of C in BuSH, bonded to 3 H and C; counted from free BuSH's C bonded to 3 H and C; its sort is unchecked against measurements", "r²SCAN": -1.03, "HSE06": -1.02, "PBEsol": -1.1}], "agreement": {"margin": 0.1, "all methods": {"on_each_member's_sign": {"agree": 3, "disagree": 0}, "on_each_pair's_order": {"agree": 3, "disagree": 0}}, "HSE06 against r²SCAN": {"on_each_member's_sign": {"agree": 3, "disagree": 0}, "on_each_pair's_order": {"agree": 3, "disagree": 0}, "mean_difference": 0.01, "mean_absolute_difference_as_percent_of_the_mean_size": 1.4, "mean_absolute_difference_in_changes_between_members_as_percent_of_their_mean_size": 0.0}, "PBEsol against r²SCAN": {"on_each_member's_sign": {"agree": 3, "disagree": 0}, "on_each_pair's_order": {"agree": 3, "disagree": 0}, "mean_difference": -0.0533, "mean_absolute_difference_as_percent_of_the_mean_size": 7.2, "mean_absolute_difference_in_changes_between_members_as_percent_of_their_mean_size": 4.2}}}, {"quantity": "shift from the substrate's own line, of a surface atom that the species has changed, in eV", "methods_and_checks": ["Plane-wave PAW DFT in VASP 6.6.1, as the difference of total energies with and without a core hole, corrected on a surface for the hole's periodic images. Each functional takes the same structure, which r²SCAN+rVV10 in our DFT code relaxed, mostly from a learned potential's proposal. Each element's binding energies are tied to one measured line, so the functionals' agreement on their size shows little, and it's their changes between members that test them. The runs have a frozen core, and on our test molecules r²SCAN's 2p shifts of Al, Si, P and S were on average 6 to 7% larger than all-electron PySCF's, by up to 0.6 eV, and some metals' were off by as large a share or more. A small shift whose initial- and final-state parts nearly cancel can be off by a larger one. A member with unlike atoms of an element gives the sort that its note names. Unless the quantity names an element, that atom can be of another element from one member to the next, as the one that binds comes first. Outside metals each face has its own zero, its vacuum level, so a change of binding energy between faces includes that of their potentials, and spectra wouldn't show it as it stands. Members can differ in their site and coverage, and their own records have the known errors."], "members": [{"member": "bare monoclinic HfO₂(-111)", "note": "4f7/2 of surface Hf bonded to 6 O, and to S of the species; its sort is unchecked against measurements", "r²SCAN": 0.15, "HSE06": 0.18, "PBEsol": 0.13}, {"member": "fluorinated monoclinic HfO₂(-111), with 18.3 F per nm²", "note": "4f7/2 of surface Hf bonded to 3 O and 4 F, and to S of the species; its own record has a doubt; its sort is unchecked against measurements. Its energy was slow to settle, probably as electrons drifted into a level that the hole pulls down, so every functional's value may include some or all of that transfer.", "HSE06": 0.86, "PBEsol": 0.79}, {"member": "hydroxylated monoclinic HfO₂(-111), with 2.3 terminal OH and 2.3 bridging OH per nm²", "note": "4f7/2 of surface Hf bonded to 6 O, and to S of the species; its sort is unchecked against measurements", "r²SCAN": 0.07, "HSE06": 0.09, "PBEsol": 0.06}]}]}